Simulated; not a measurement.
{"formula": "Pb2OsO5(OH)", "space_group": "Cm", "property": "magnetic ordering temperature, exchange couplings and magnons", "method": {"name": "r²SCAN fit to collinear orders' energies, with a classical Monte Carlo", "program": "The DFT code and UppASD 6.0.2", "known_error": "On insulators in our tests, it came within a quarter of the measured ordering temperature for 8 of 17, and was mostly too high."}, "notes": ["The couplings are from the energies of collinear orders, with the relaxed crystal held. 28 runs were made, in cells of up to 40 atoms. The k-meshes have 36 to 80 points.", "The magnons are from linear spin-wave theory without anisotropy.", "The Curie–Weiss temperature is much rougher than an ordering temperature, and can have the wrong sign where couplings compete.", "A coupling's neighbours are the number of such pairs that an atom of its first site has, on average.", "With the same couplings, quantum spins S would have mean-field and Curie–Weiss temperatures (S + 1)/S times as large as these classical ones.", "The values leave out spin–orbit coupling.", "The remaining notes are on the crystal's structure and ground state.", "With spin–orbit coupling a gap in r²SCAN is usually too narrow, so it needn't be nearer the real one than the gap without.", "r²SCAN can choose the wrong magnetic order, or give one to a crystal that really has none."], "caution": "Some of these results are doubtful; see the notes after them.", "structure": {"cell": {"a": 7.567, "b": 9.191, "c": 5.213, "beta": 130.7}, "sites": [["Pb", "4b", 0, 0.2042, 0], ["Os", "2a", 0.4647, 0, 0.3871], ["O", "2a", 0.1391, 0, 0.8646], ["O", "2a", 0.2169, 0, 0.3913], ["O", "2a", 0.5686, 0, 0.1719], ["O", "2a", 0.7337, 0, 0.8253], ["O", "4b", 0.4473, 0.2067, 0.3936], ["H", "2a", 0.1585, 0, 0.6968]], "relaxed_in": "r²SCAN", "starting_structure": "a calculated one from the Alexandria database"}, "values": {"neel_temperature_K": 109, "mean_field_temperature_K": 211, "curie_weiss_temperature_K": -164, "model_keeps_the_order": true, "magnon_bandwidth_meV": 142, "fastest_magnon_speed_km_per_s": 97, "slowest_magnon_speed_km_per_s": 20, "mean_spins_with_what_they_induce_μB": {"Os": 0.9}, "chief_couplings": [{"pair": "Os–Os", "distance_Å": 5.74, "neighbours": 2, "spins": "opposed", "J_meV": -22.3}, {"pair": "Os–Os", "distance_Å": 5.95, "neighbours": 4, "spins": "opposed", "J_meV": -1.0}, {"pair": "Os–Os", "distance_Å": 6.07, "neighbours": 4, "spins": "parallel", "J_meV": 1.5}]}, "ground_state": {"method": "r²SCAN", "program": "dft", "energy_above_hull_meV_per_atom": 0, "magnetic_order": "antiferromagnetic"}, "notes_on_the_results": {"notes": ["They are fitted to E = −Σ J e·e over pairs of unit vectors, so a positive J favours parallel spins. There are 7 couplings, out to 9.2 Å, which take in those of longer bonds. Of the couplings, 4 are too small to tell from none, and taken as none. The fit misses the energies by 1.5 meV per spin, where those energies span 50 meV per spin. So large a misfit could hide weak couplings that matter, so the results are rough.", "All of one atom's couplings add up to: Os +54.6 meV. In such a sum each counts as positive where it favours this order. In the model, parallel spins lie 49 meV per spin above this order, with the structure held.", "In the model this order is stable against every small turn, so no spiral, canting or other order lies lower.", "The remaining notes are on the crystal's structure and ground state.", "In r²SCAN, a gap as narrow as this crystal's is often half the real one, or less."]}, "run_times": {"this_property": ["r²SCAN single point, 28 runs (spin-polarised): from 15 s (20 atoms, 75 k-points) to 1.9 min (40 atoms, 40 k-points) on 16 vCPUs (Intel Xeon), summing to 20 min.", "UppASD, classical Heisenberg Monte Carlo temperature scan with the model's ground state and spin waves (2 spins and 10 couplings per cell, supercells of some thousands of spins): 19 s on 16 vCPUs (AMD EPYC).", "Together these used 5.4 vCPU-hours."]}}